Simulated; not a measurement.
{"formula": "AgMg2AlS4", "space_group": "I-42m", "property": "dielectric response", "method": {"name": "r²SCAN perturbation theory, at 0 K", "program": "dft", "known_error": "In our tests against measurements, in r²SCAN, electronic permittivities under 5, in transition metals' compounds, were typically 10% off (4 crystals), and static ones under 20 were 4% off (85, mostly measured at room temperature)."}, "notes": ["The indices and the reflectance, at normal incidence, hold well below the gap and above the vibrations, and the polarisability is by Clausius and Mossotti's relation. A single permittivity is a mean over directions, and the single index and the reflectance follow from the mean electronic permittivity. The principal indices are listed lowest first, and the birefringence is their spread.", "Tensors have x along a and y in the plane of a and b, and a Born tensor is that of the atom at its site's listed position, with a row for each direction of the field.", "The listed frequencies are harmonic, at Γ and transverse, with each degenerate set given once. Stability away from Γ wasn't calculated.", "The static permittivity is for a cell that keeps its shape, so it leaves out any part from a piezoelectric strain.", "The remaining notes are on the crystal's structure and ground state.", "r²SCAN puts Cu's and Ag's filled d levels too high, so such a compound's gap is typically 0.6 to 1.1 eV too narrow, and can close."], "structure": {"cell": {"a": 5.718, "c": 10.75}, "sites": [["Ag", "2a", 0, 0, 0], ["Mg", "4d", 0, 0.5, 0.25], ["Al", "2b", 0, 0, 0.5], ["S", "8i", 0.2265, 0.2265, 0.3772]], "relaxed_in": "r²SCAN", "starting_structure": "a calculated one, made by putting other elements into a structure from the Materials Project or the Crystallography Open Database and relaxing it with the learned potential PET-OMat"}, "values": {"static_permittivity": 6.87, "electronic_permittivity": 4.44, "ionic_permittivity": 2.43, "refractive_index": 2.11, "principal_refractive_indices": [2.069, 2.127, 2.127], "birefringence": 0.059, "reflectance_below_the_gap": 0.127, "electronic_polarisability_Å3_per_formula_unit": 22.4, "static_permittivity_tensor": [[6.92, 0, 0], [0, 6.92, 0], [0, 0, 6.76]], "electronic_permittivity_tensor": [[4.53, 0, 0], [0, 4.53, 0], [0, 0, 4.28]], "born_charges_e": [{"site": "Ag", "mean": 0.95, "tensor": [[1.07, 0, 0], [0, 1.07, 0], [0, 0, 0.7]]}, {"site": "Mg", "mean": 1.99, "tensor": [[1.93, 0.04, 0], [-0.04, 1.93, 0], [0, 0, 2.11]]}, {"site": "Al", "mean": 2.52, "tensor": [[2.62, 0, 0], [0, 2.62, 0], [0, 0, 2.33]]}, {"site": "S", "mean": -1.86, "tensor": [[-1.89, -0.12, 0.32], [-0.12, -1.89, 0.32], [0.25, 0.25, -1.81]]}], "infrared_active_frequencies_cm-1": [64, 67, 177, 193, 237, 324, 326, 349, 430, 436], "permittivity_that_each_adds": [0.01, 0.01, 0.11, 0.28, 0.2, 0.43, 0.02, 0.68, 0.51, 0.19], "other_optical_frequencies_cm-1": [146, 253, 270, 345, 351], "highest_polar_longitudinal_frequency_cm-1": 478}, "ground_state": {"method": "r²SCAN", "program": "dft", "energy_above_hull_meV_per_atom": 8, "magnetic_order": "none"}, "notes_on_the_results": {"notes": ["Of the 2.43 that the ions add to the mean permittivity, 0.68 comes from the vibration at 349 cm⁻¹ (kinetic energy 51% S and 49% Mg), 0.51 from that at 430 cm⁻¹ (60% Al and 40% S) and 0.43 from that at 324 cm⁻¹ (77% Mg and 18% S). The lowest vibration that adds 0.1 or more is at 177 cm⁻¹ (45% S, 27% Mg and 25% Al), and adds 0.11. The polar vibrations' mean frequency, weighted by what each adds and taken over inverse squares, is 293 cm⁻¹. That leaves out those under 177 cm⁻¹, which together add only 0.01.", "The lowest optical vibration's kinetic energy is 50% Ag, 29% S and 20% Mg, and the highest one's 60% Al and 40% S."]}, "run_times": {"this_property": ["r²SCAN DFPT Γ-point phonons, permittivity and Born charges with their ground state (8 atoms, 75 k-points, 144-point k-mesh for the field's response in a reduced basis): 1.7 min on 16 vCPUs (AMD EPYC)."]}}